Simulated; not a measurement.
{"formula": "Ni13Ga9", "space_group": "C2/m", "property": "Bader charges", "method": {"name": "r²SCAN, with Bader's analysis of the density", "program": "our DFT code", "known_error": "In our tests on over 100 crystals, our DFT code's and VASP's mean charges of an element differed by 0.01 e in the median, and by about 0.3 e at most, in perchlorates, where our DFT code's match a calculation with all the electrons."}, "notes": ["Sites are numbered by element in the order of the structure's list, and are given only where an element's atoms differ by 0.05 e or more.", "A Bader charge is not an oxidation state: in a salt it's usually smaller, and in an alloy it also counts how the atoms share the space.", "Our own script averages the atoms' charges, and gives any maximum of the density on a bond between two like atoms of a non-metal or metalloid to those atoms.", "Electrons between the atoms, as in an electride, count as an atom's unless the density has a maximum there."], "values": {"mean_charges_e": {"Ni": -0.26, "Ga": 0.37}, "charges_of_unlike_sites_e": {"Ni1": -0.23, "Ni2": -0.2, "Ni3": -0.3, "Ni4": -0.22, "Ni5": -0.29, "Ni6": -0.28, "Ga1": 0.3, "Ga2": 0.38, "Ga3": 0.4, "Ga4": 0.37}, "mean_basin_volumes_Å3": {"Ni": 11.7, "Ga": 12.3}}, "structure": {"cell": {"a": 9.837, "b": 7.812, "c": 8.392, "beta": 125.36}, "sites": [["Ni", "2a", 0, 0, 0], ["Ni", "4f", 0.25, 0.25, 0.5], ["Ni", "4h", 0, 0.2602, 0.5], ["Ni", "4i", 0.2586, 0, 0.0135], ["Ni", "4i", 0.4465, 0, 0.6788], ["Ni", "8j", 0.1953, 0.261, 0.1615], ["Ga", "2b", 0, 0.5, 0], ["Ga", "4i", 0.1697, 0, 0.6157], ["Ga", "4i", 0.293, 0, 0.3336], ["Ga", "8j", 0.0408, 0.2123, 0.8105]], "relaxed_in": "r²SCAN", "starting_structure": "a measured one from the Crystallography Open Database"}, "ground_state": {"method": "r²SCAN", "program": "our DFT code", "energy_above_hull_meV_per_atom": 0, "magnetic_order": "none"}, "run_times": {"this_property": ["Our DFT code, r²SCAN single point with Bader charges (22 atoms, 360 k-points): 68 s on 16 vCPUs (AMD EPYC)."]}}